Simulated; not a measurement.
{"material": "Na(110) on Mo-ended Mo₃Si(001) (A15 structure)", "family": "metal films on silicides and a germanide", "design": {"metal": "Na(110)", "substrate": "Mo3Si(001):Mo"}, "interface": "Na(110) on Mo-ended Mo₃Si(001) (A15 structure)", "metal_structure": "bcc", "model": "A clean film on a clean face, at 0 K. It is strained to a common cell with at least six of its atoms to a layer, and never to a smaller one or a multiple of that, even where the two lattices match, so it usually meets the face at many different sites. The work of adhesion is the work to part them, or twice the metal's surface energy if that is less. The contact angle follows from it by the Young–Dupré equation.", "method": "r²SCAN+rVV10 with PAW at 450 eV, in the DFT code. The learned potential PET-MAD searched for the face's reconstruction and the film's placing, and DFT relaxed the lowest that it found, with the ceramic's lower half held and the film's outer layers rigid. There is no dipole correction. Each material's crystal and surface energy, and an insulator's band edges, were calculated once beforehand, and aren't among this design's timed runs.", "check_against_measurements": {"summary": "No measurement of wetting was found for these crystals, so the values are unchecked. On insulating oxides and halides, the same method's changes were 0.73 J/m² off, against 0.84 for predicting none.", "properties": {}}, "known_limit": "The work to part is the strained film's, while the metal's surface energy is the unstrained one. The contact angle, the cap on the work of adhesion and any interface energy therefore mix the two, and may be biased where the strain changes the film's area by over 5%, as it does in this cell. The size of that bias wasn't calculated.", "warnings": ["This face's ending names its highest atoms, or an ionic crystal's highest cation, which needn't make up its whole outer plane."], "caution": "Some of these results are doubtful; see the notes after them.", "work_of_adhesion_J_per_m2": 0.53, "work_to_part_J_per_m2": 1.31, "work_to_part_before_sides_relax_J_per_m2": 1.38, "work_to_part_by_PET_MAD_J_per_m2": 1.13, "given_back_as_sides_relax_J_per_m2": {"film": 0.06, "ceramic": 0.01}, "contact_angle_degrees": 0, "metal_surface_energy_J_per_m2": 0.26, "ceramic_surface_energy_mean_of_both_faces_J_per_m2": 3.13, "first_layer_above_highest_ceramic_atom_angstrom": 2.07, "first_layer_to_nearest_ceramic_atom": {"Na–Mo": {"least_angstrom": 3.13, "mean_angstrom": 3.16, "film_atoms": 6, "film_atoms_near_the_least": 6, "near_means_within_angstrom": 0.35}, "Na–Si": {"least_angstrom": 3.01, "mean_angstrom": 3.65, "film_atoms": 6, "film_atoms_near_the_least": 3, "near_means_within_angstrom": 0.35}}, "in_the_top_angstrom_of_a_cell_of_the_bare_face": "1 Mo and 1 Si", "area_angstrom2": 71.3, "film_principal_strains": [0.0028, -0.0545], "angle_as_laid_between_film_shortest_in_plane_bond_and_face_shortest_repeat_degrees": 26.6, "k_mesh": [4, 3, 1], "crystals": ["Mo₃Si is indexed in Pm-3n, with a = 4.874 Å, as DFT relaxed it. It started from the Crystallography Open Database's entry 1539541, which PET-MAD relaxed first."], "structure_relaxed_by_PET_MAD": {"cell_angstrom": [[4.874, 4.874, 0.0], [-9.748, 4.874, 0.0], [0.0, 0.0, 30.516]], "elements": ["Mo", "Mo", "Mo", "Mo", "Mo", "Mo", "Si", "Si", "Si", "Mo", "Mo", "Mo", "Mo", "Mo", "Mo", "Mo", "Mo", "Mo", "Si", "Si", "Si", "Mo", "Mo", "Mo", "Mo", "Mo", "Mo", "Mo", "Mo", "Mo", "Si", "Si", "Si", "Mo", "Mo", "Mo", "Mo", "Mo", "Mo", "Mo", "Mo", "Mo", "Si", "Si", "Si", "Mo", "Mo", "Mo", "Na", "Na", "Na", "Na", "Na", "Na", "Na", "Na", "Na", "Na", "Na", "Na", "Na", "Na", "Na", "Na", "Na", "Na", "Na", "Na", "Na", "Na", "Na", "Na"], "positions_angstrom": [[-3.638, 4.873, 5.65], [-8.512, 4.873, 5.65], [1.236, 4.873, 5.65], [-1.237, 4.875, 5.65], [-6.111, 4.875, 5.65], [3.637, 4.875, 5.65], [-2.438, 7.311, 5.5], [2.436, 2.437, 5.5], [-2.438, 2.437, 5.5], [-4.874, 7.311, 6.526], [-0.0, 2.437, 6.526], [-0.0, 7.311, 6.526], [-2.437, 8.522, 7.917], [2.437, 3.648, 7.917], [-2.437, 3.648, 7.917], [-2.438, 6.1, 7.917], [-7.312, 6.1, 7.917], [-2.438, 1.226, 7.917], [-4.874, 4.874, 7.918], [4.874, 4.874, 7.918], [-0.0, 4.874, 7.918], [-4.874, 7.311, 9.074], [0.0, 2.437, 9.074], [-4.874, 2.437, 9.074], [-3.655, 4.874, 10.36], [-8.532, 4.875, 10.351], [1.218, 4.874, 10.352], [-1.222, 4.874, 10.358], [-6.096, 4.875, 10.351], [3.653, 4.873, 10.35], [-2.439, 7.31, 10.364], [2.437, 2.44, 10.364], [-2.436, 2.444, 10.366], [-4.876, 7.31, 11.561], [0.002, 2.438, 11.561], [-4.874, 2.437, 11.552], [-7.321, 3.668, 12.748], [2.441, 3.66, 12.776], [-2.442, 3.66, 12.797], [-2.436, 6.087, 12.795], [-7.318, 6.084, 12.779], [2.442, 6.077, 12.751], [-4.887, 4.88, 12.843], [-0.002, 0.004, 12.833], [0.008, 4.875, 12.843], [-4.848, 7.325, 13.876], [-0.029, 2.433, 13.876], [-4.872, 2.441, 13.862], [-7.568, 11.554, 16.002], [-4.904, 9.767, 15.93], [-11.943, 12.906, 15.986], [-5.588, 14.51, 15.862], [-2.459, 12.218, 16.012], [-9.042, 14.786, 15.855], [-8.564, 13.423, 19.094], [-5.21, 11.985, 18.834], [-2.161, 10.09, 19.095], [-10.993, 11.05, 19.09], [-7.658, 9.5, 19.098], [-4.592, 7.591, 18.831], [-8.214, 11.418, 22.04], [-4.964, 9.793, 22.04], [-11.463, 13.043, 22.04], [-5.777, 13.855, 22.04], [-2.527, 12.23, 22.04], [-9.026, 15.48, 22.04], [-8.62, 13.449, 25.016], [-5.37, 11.824, 25.016], [-2.121, 10.199, 25.016], [-11.057, 11.012, 25.016], [-7.808, 9.387, 25.016], [-4.558, 7.762, 25.016]]}, "structure_relaxed_by_DFT": {"cell_angstrom": [[4.874, 4.874, 0.0], [-9.748, 4.874, 0.0], [0.0, 0.0, 30.516]], "elements": ["Mo", "Mo", "Mo", "Mo", "Mo", "Mo", "Si", "Si", "Si", "Mo", "Mo", "Mo", "Mo", "Mo", "Mo", "Mo", "Mo", "Mo", "Si", "Si", "Si", "Mo", "Mo", "Mo", "Mo", "Mo", "Mo", "Mo", "Mo", "Mo", "Si", "Si", "Si", "Mo", "Mo", "Mo", "Mo", "Mo", "Mo", "Mo", "Mo", "Mo", "Si", "Si", "Si", "Mo", "Mo", "Mo", "Na", "Na", "Na", "Na", "Na", "Na", "Na", "Na", "Na", "Na", "Na", "Na", "Na", "Na", "Na", "Na", "Na", "Na", "Na", "Na", "Na", "Na", "Na", "Na"], "positions_angstrom": [[-3.638, 4.873, 5.65], [-8.512, 4.873, 5.65], [1.236, 4.873, 5.65], [-1.237, 4.875, 5.65], [-6.111, 4.875, 5.65], [3.637, 4.875, 5.65], [-2.438, 7.311, 5.5], [2.436, 2.437, 5.5], [-2.438, 2.437, 5.5], [-4.874, 7.311, 6.526], [-0.0, 2.437, 6.526], [-0.0, 7.311, 6.526], [-2.437, 8.522, 7.917], [2.437, 3.648, 7.917], [-2.437, 3.648, 7.917], [-2.438, 6.1, 7.917], [-7.312, 6.1, 7.917], [-2.438, 1.226, 7.917], [-4.874, 4.874, 7.918], [4.874, 4.874, 7.918], [-0.0, 4.874, 7.918], [-4.874, 7.311, 9.074], [0.0, 2.437, 9.074], [-4.874, 2.437, 9.074], [-3.66, 4.874, 10.373], [-8.535, 4.876, 10.36], [1.212, 4.872, 10.362], [-1.215, 4.876, 10.373], [-6.087, 4.878, 10.361], [3.66, 4.874, 10.36], [-2.439, 7.307, 10.338], [2.436, 2.438, 10.345], [-2.436, 2.442, 10.339], [-4.876, 7.312, 11.539], [0.0, 2.438, 11.539], [-4.874, 2.438, 11.534], [-7.308, 3.668, 12.722], [2.448, 3.667, 12.762], [-2.434, 3.663, 12.783], [-2.442, 6.088, 12.782], [-7.323, 6.084, 12.762], [2.431, 6.083, 12.725], [-4.883, 4.88, 12.89], [-0.001, 0.003, 12.872], [0.007, 4.874, 12.889], [-4.852, 7.32, 13.832], [-0.026, 2.436, 13.833], [-4.876, 2.441, 13.823], [-7.584, 11.472, 15.96], [-4.904, 9.754, 15.886], [-11.921, 12.964, 15.949], [-5.654, 14.511, 15.8], [-2.448, 12.188, 15.993], [-8.953, 14.763, 15.798], [-8.582, 13.419, 19.034], [-5.215, 11.995, 18.804], [-2.187, 10.084, 19.086], [-10.983, 11.027, 19.024], [-7.633, 9.487, 19.081], [-4.595, 7.57, 18.803], [-8.206, 11.411, 21.998], [-4.956, 9.786, 21.998], [-11.455, 13.035, 21.998], [-5.768, 13.848, 21.998], [-2.519, 12.223, 21.998], [-9.018, 15.472, 21.998], [-8.612, 13.442, 24.974], [-5.362, 11.817, 24.974], [-2.113, 10.192, 24.974], [-11.049, 11.004, 24.974], [-7.799, 9.38, 24.974], [-4.55, 7.755, 24.974]]}, "work_of_adhesion_is_capped": "The calculated work to part is larger than the metal's own work of cohesion, so the work of adhesion is the latter. The work to part is the interface's, and a margin of under about 0.1 J/m² doesn't settle which would break first.", "notes_on_the_results": {"warnings": ["The first layer's atoms have moved sideways against one another by 0.5 Å in rms, so that layer has turned or rearranged under the rest of the film, and the results are for that structure. In PET-MAD this placing takes 1.13 J/m² to part, against a median of 1.12 for all 16."]}, "run_times": ["search of a film's placings with PET-MAD (72 atoms): 62 s on 16 vCPUs (AMD EPYC).", "r²SCAN+rVV10 relaxation of a slab, 5 runs (24 to 72 atoms): 18 to 261 s each on 16 vCPUs (AMD EPYC, Intel Xeon)."]}